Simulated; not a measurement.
{"material": "amorphous SiO₂/largely crystalline HfO₂ with an oxide layer of 75% Yb and 25% Be", "family": "dipole layers between amorphous silica and largely crystalline hafnia", "design": {"dopant": "Be", "codopant": "Yb", "share": 75}, "added_cations_1e14_per_cm2": {"Be": 1.81, "Yb": 5.44}, "method": "Learned potentials made this structure. NEP89 quenched the two films, and PET-MAD relaxed them, and then, with every mass set to 25 u, melted the middle of the stack at 5000 K, held it at 3200 K for 4.5 ps, cooled it to 1400 K in 9 ps and then to 100 K, and relaxed it. r²SCAN in VASP at 420 eV (PAW, Γ point, dipole correction) then relaxed it for up to 12 steps, towards 0.12 eV/Å. Atoms tagged 0 stayed where the potentials put them, and those tagged 2 moved as one body. A threshold shift is the vacuum step of a blank, which is the same stack with a layer of HfO₂, less this stack's. The learned potential is poor for open 4f shells, so it melted Lu in place of Yb, and only the DFT relaxation tells the two apart. There Yb is trivalent, with its 4f electrons held in the core, so their levels are left out of the gap. Our DFT code has no PAW file of Eu, Gd or Yb with 4f in the core, so VASP calculated these cells. The undoped ones are our DFT code's.", "check_against_measurements": "This method missed its check: for six elements, differences between mean shifts were 0.32 V off, where 0.25 was allowed and predicting no change gives 0.44. That supports a large change's direction, and not its size. The other quantities are unchecked. No measured shift was compared for Be. No measured shift was compared for Yb.", "limits": "There is no silicon channel, gate metal or fixed charge, and the layer was put at the interface by hand. The potentials have no explicit long-range electrostatics. PET-MAD's energies favour large dipoles more than r²SCAN's do, so it probably exaggerates differences between layers. The slab's free faces can set its gap. The melt's height is fixed by an assumed volume for each oxide, which the added thickness mostly repeats.", "note": "This is one small glass. Its step scatters from glass to glass by 0.6 to 1.2 V, depending on the layer, so only the mean of many is a prediction. A state's shares are of its weight inside VASP's PAW spheres, and another division would give other shares.", "zero_of_the_shifts": "The blank only adds HfO₂ to HfO₂, which should shift nothing, yet its vacuum step lies 0.26 ± 0.05 V from that of the stack with no layer, for an unknown cause. So the zero of these shifts is unsure by about that much, and those from the blank were mostly more negative than the measured ones.", "threshold_shift_of_all_cells_V": {"mean": -0.31, "standard_error": 0.082, "cells": 125, "mean_from_the_stack_with_no_layer": -0.051}, "r2SCAN": {"vacuum_step_hafnia_less_silica_eV": 0.625, "slab_gap_eV": 2.768, "highest_filled_state_shares": {"O": 0.95, "Si": 0.0, "Hf": 0.05, "Yb": 0.0, "Be": 0.0}, "lowest_empty_state_shares": {"O": 0.2, "Si": 0.04, "Hf": 0.0, "Yb": 0.76, "Be": 0.0}, "threshold_shift_V": -2.45, "largest_force_left_eV_per_angstrom": 0.303, "dopants": {"Be": {"effective_coordination_number": 2.93, "oxygen_bond_angstrom": 1.536, "share_of_its_oxygens_on_Si": 0.17, "share_of_its_oxygens_on_Hf": 0.83}, "Yb": {"effective_coordination_number": 4.86, "oxygen_bond_angstrom": 2.18, "share_of_its_oxygens_on_Si": 0.32, "share_of_its_oxygens_on_Hf": 0.64}}, "Si_O_Si_bridges": 43, "oxygens_on_one_Si": 10, "O_O_bonds": 0}, "structure_from_the_learned_potentials": {"cell_angstrom": [10.5, 10.5, 29.0], "elements": "O Si O O O O O O Si Si O O O Si O O O Si O O Si O O O Si Si O Si Si Si Si O O O O O O Si Si O Si O Si O O O O O Si Si O O O Si O O O Si O O Si O Si O O Si Si O O O O O Hf O O O Hf O O O O O O O O O Hf O Hf O O O O O O O Hf O O O O O Hf O Hf O O O Hf O Hf Hf Hf O O O Hf O Hf Hf O O O Hf Hf O Hf O Hf O O Hf O O O Hf O Hf Hf Hf O Hf O O Yb Yb O O O O O Yb Yb Be O O Yb Be O O Yb O O", "tags": "1100001100011111010100011011000110001000100101011100010010010101011010002121112222112222121221221112211112122222121211112112212221221111121221111111111111111111111", "positions_angstrom": [[8.082, 5.01, 14.049], [0.748, 1.274, 9.561], [7.84, 9.416, 5.919], [8.157, 5.403, 7.708], [1.144, 0.239, 6.166], [3.814, 4.537, 5.906], [7.711, 8.918, 10.424], [6.748, 0.82, 9.977], [5.002, 1.686, 6.441], [2.759, 5.348, 6.869], [5.724, 2.92, 5.695], [3.617, 9.995, 12.262], [5.179, 9.121, 10.465], [4.212, 8.602, 11.669], [6.882, 4.456, 11.818], [3.15, 7.064, 14.326], [7.448, 3.324, 9.217], [8.234, 5.072, 12.472], [1.737, 1.59, 8.288], [3.008, 7.73, 11.043], [8.158, 5.497, 6.08], [0.932, 2.723, 5.968], [3.029, 6.828, 6.287], [9.558, 4.988, 9.887], [8.686, 8.16, 11.54], [9.995, 9.21, 8.971], [10.088, 8.305, 10.418], [0.008, 4.104, 10.942], [6.322, 9.556, 6.485], [4.019, 7.942, 6.903], [8.679, 4.283, 8.758], [5.072, 5.526, 10.31], [8.466, 6.556, 11.762], [1.177, 5.092, 6.768], [6.14, 9.698, 8.103], [0.122, 8.522, 5.923], [9.508, 4.064, 12.204], [4.744, 5.787, 8.765], [5.435, 4.437, 6.15], [9.903, 0.354, 9.021], [5.372, 4.238, 11.325], [5.652, 0.36, 5.824], [0.051, 3.935, 6.545], [4.398, 4.004, 12.59], [9.838, 3.474, 7.94], [5.219, 2.917, 10.394], [8.956, 8.503, 7.959], [1.633, 0.364, 10.562], [2.273, 0.407, 12.086], [6.234, 2.226, 9.351], [4.578, 7.365, 8.339], [5.369, 8.294, 6.071], [9.338, 4.465, 5.592], [4.755, 7.285, 14.348], [8.583, 6.984, 5.68], [2.973, 9.179, 6.812], [0.262, 2.606, 10.35], [1.333, 9.26, 6.769], [5.412, 1.902, 7.986], [2.708, 1.95, 12.337], [9.041, 8.372, 6.337], [5.08, 7.784, 12.79], [1.845, 1.586, 6.668], [8.814, 8.796, 12.988], [5.596, 4.886, 7.712], [3.514, 2.838, 13.421], [6.456, 9.733, 9.734], [3.397, 1.702, 6.258], [1.189, 10.371, 13.08], [3.217, 5.222, 8.451], [0.969, 8.95, 8.326], [6.674, 5.241, 5.451], [6.392, 7.964, 23.123], [4.557, 0.772, 17.339], [10.349, 6.225, 23.496], [3.859, 3.324, 16.964], [5.945, 8.468, 19.605], [6.794, 2.03, 15.733], [2.291, 9.722, 23.543], [5.096, 9.713, 23.492], [2.609, 4.466, 21.719], [10.39, 4.477, 21.533], [7.462, 7.679, 18.597], [1.64, 3.953, 18.494], [2.291, 6.216, 23.537], [7.865, 0.967, 21.732], [6.391, 0.964, 23.119], [7.537, 9.718, 23.549], [0.083, 4.751, 19.415], [10.396, 0.968, 21.536], [6.614, 10.335, 19.268], [10.341, 2.729, 23.487], [2.615, 0.966, 21.728], [9.902, 3.118, 15.549], [5.146, 7.958, 21.534], [7.868, 7.971, 21.738], [0.787, 10.151, 17.316], [0.799, 6.617, 19.026], [3.924, 2.737, 19.774], [5.138, 4.463, 21.526], [2.285, 2.72, 23.538], [2.606, 3.618, 14.479], [4.953, 1.044, 19.313], [9.018, 9.694, 19.952], [1.812, 7.017, 15.705], [10.398, 7.982, 21.543], [7.634, 9.995, 15.455], [7.862, 4.472, 21.726], [3.729, 6.215, 22.009], [7.532, 2.718, 23.538], [8.98, 6.221, 22.022], [1.141, 4.47, 23.116], [9.003, 8.584, 15.172], [5.144, 0.96, 21.531], [4.058, 9.731, 19.874], [5.094, 6.209, 23.488], [2.66, 7.748, 18.714], [9.813, 8.583, 17.214], [9.657, 7.94, 19.122], [7.418, 4.236, 18.809], [5.09, 2.716, 23.485], [1.931, 1.36, 16.925], [0.478, 8.096, 14.573], [1.147, 7.971, 23.126], [1.142, 0.97, 23.121], [3.42, 6.227, 19.907], [3.731, 9.717, 22.015], [7.537, 6.214, 23.547], [8.975, 2.722, 22.013], [8.945, 6.056, 19.928], [10.347, 9.729, 23.507], [3.726, 2.717, 22.008], [9.027, 2.905, 19.897], [5.381, 5.897, 14.99], [4.775, 7.914, 18.184], [9.014, 4.944, 15.826], [9.297, 4.523, 17.905], [6.387, 4.465, 23.114], [8.365, 1.023, 19.352], [8.984, 9.721, 22.027], [2.616, 7.969, 21.731], [3.654, 4.56, 18.716], [6.719, 2.336, 18.925], [1.101, 9.174, 19.056], [1.436, 3.487, 16.226], [5.608, 0.243, 15.479], [9.494, 0.9, 17.75], [1.284, 5.047, 11.111], [2.18, 8.682, 16.818], [5.647, 5.159, 18.645], [5.314, 8.437, 15.366], [5.477, 3.699, 15.518], [1.41, 6.886, 10.281], [0.692, 9.618, 14.224], [0.488, 5.512, 15.848], [8.213, 6.923, 15.867], [6.24, 6.821, 16.872], [3.411, 1.777, 17.046], [4.596, 1.952, 14.297], [2.907, 6.154, 17.325], [8.786, 1.348, 15.777], [10.374, 10.343, 15.365], [7.136, 4.574, 16.77]]}, "structure_after_r2SCAN": {"cell_angstrom": [10.5, 10.5, 29.0], "elements": "O Si O O O O O O Si Si O O O Si O O O Si O O Si O O O Si Si O Si Si Si Si O O O O O O Si Si O Si O Si O O O O O Si Si O O O Si O O O Si O O Si O Si O O Si Si O O O O O Hf O O O Hf O O O O O O O O O Hf O Hf O O O O O O O Hf O O O O O Hf O Hf O O O Hf O Hf Hf Hf O O O Hf O Hf Hf O O O Hf Hf O Hf O Hf O O Hf O O O Hf O Hf Hf Hf O Hf O O Yb Yb O O O O O Yb Yb Be O O Yb Be O O Yb O O", "tags": "1100001100011111010100011011000110001000100101011100010010010101011010002121112222112222121221221112211112122222121211112112212221221111121221111111111111111111111", "positions_angstrom": [[7.768, 5.283, 13.965], [0.703, 1.325, 9.552], [7.84, 9.416, 5.919], [8.157, 5.403, 7.708], [1.144, 0.239, 6.166], [3.814, 4.537, 5.906], [7.563, 8.881, 10.334], [6.741, 0.871, 9.982], [5.002, 1.686, 6.441], [2.759, 5.348, 6.869], [5.724, 2.92, 5.695], [3.548, 10.261, 12.218], [4.996, 9.35, 10.329], [4.085, 8.876, 11.573], [6.96, 4.532, 11.64], [2.928, 7.739, 14.114], [7.448, 3.324, 9.217], [8.185, 5.223, 12.44], [1.737, 1.59, 8.288], [2.886, 7.965, 10.994], [8.158, 5.497, 6.08], [0.932, 2.723, 5.968], [3.029, 6.828, 6.287], [9.533, 5.011, 9.894], [8.562, 8.302, 11.503], [9.995, 9.21, 8.971], [10.01, 8.406, 10.435], [-0.023, 4.148, 10.981], [6.322, 9.556, 6.485], [4.019, 7.942, 6.903], [8.679, 4.283, 8.758], [5.065, 5.613, 10.307], [8.507, 6.697, 11.76], [1.177, 5.092, 6.768], [6.14, 9.698, 8.103], [0.122, 8.522, 5.923], [9.49, 4.222, 12.266], [4.744, 5.787, 8.765], [5.435, 4.437, 6.15], [9.903, 0.354, 9.021], [5.404, 4.344, 11.306], [5.652, 0.36, 5.824], [0.051, 3.935, 6.545], [4.513, 4.262, 12.647], [9.838, 3.474, 7.94], [5.208, 3.007, 10.394], [8.956, 8.503, 7.959], [1.594, 0.448, 10.559], [2.309, 0.787, 12.005], [6.208, 2.268, 9.363], [4.578, 7.365, 8.339], [5.369, 8.294, 6.071], [9.338, 4.465, 5.592], [4.546, 7.852, 14.202], [8.583, 6.984, 5.68], [2.973, 9.179, 6.812], [0.18, 2.648, 10.355], [1.333, 9.26, 6.769], [5.412, 1.902, 7.986], [2.854, 2.328, 11.966], [9.041, 8.372, 6.337], [5.018, 8.088, 12.638], [1.845, 1.586, 6.668], [8.598, 9.122, 12.837], [5.596, 4.886, 7.712], [3.307, 3.213, 13.269], [6.379, 9.806, 9.711], [3.397, 1.702, 6.258], [1.253, 11.155, 13.154], [3.217, 5.222, 8.451], [0.969, 8.95, 8.326], [6.674, 5.241, 5.451], [6.1, 8.908, 22.792], [4.3, 1.601, 17.107], [10.056, 7.169, 23.165], [3.603, 4.16, 16.625], [5.709, 9.388, 19.316], [6.565, 2.648, 15.443], [1.998, 10.665, 23.212], [4.803, 10.657, 23.162], [2.316, 5.41, 21.388], [10.097, 5.421, 21.202], [7.204, 8.579, 18.315], [1.394, 4.888, 18.176], [1.998, 7.16, 23.206], [7.572, 1.911, 21.401], [6.098, 1.908, 22.788], [7.244, 10.662, 23.218], [-0.116, 5.718, 19.132], [10.103, 1.912, 21.205], [6.337, 11.243, 18.966], [10.048, 3.673, 23.156], [2.322, 1.91, 21.397], [9.698, 3.869, 15.465], [4.853, 8.902, 21.203], [7.575, 8.915, 21.407], [0.538, 11.033, 17.07], [0.596, 7.553, 18.729], [3.643, 3.66, 19.464], [4.846, 5.407, 21.196], [1.992, 3.664, 23.207], [2.204, 4.068, 14.028], [4.676, 1.965, 19.036], [8.742, 10.612, 19.642], [1.591, 7.81, 15.512], [10.105, 8.926, 21.212], [7.438, 10.665, 15.171], [7.569, 5.416, 21.395], [3.436, 7.159, 21.679], [7.239, 3.662, 23.207], [8.687, 7.165, 21.691], [0.848, 5.414, 22.785], [8.805, 9.269, 15.002], [4.852, 1.904, 21.2], [3.774, 10.63, 19.563], [4.801, 7.153, 23.157], [2.447, 8.701, 18.459], [9.599, 9.368, 16.962], [9.438, 8.855, 18.888], [7.16, 5.072, 18.57], [4.797, 3.66, 23.154], [1.699, 2.182, 16.655], [0.274, 8.852, 14.349], [0.854, 8.915, 22.795], [0.849, 1.914, 22.79], [3.175, 7.13, 19.591], [3.438, 10.661, 21.684], [7.244, 7.158, 23.216], [8.682, 3.665, 21.682], [8.742, 7.02, 19.642], [10.054, 10.673, 23.176], [3.433, 3.661, 21.677], [8.719, 3.801, 19.581], [5.146, 6.516, 14.899], [4.551, 8.808, 17.902], [8.811, 5.678, 15.688], [9.044, 5.483, 17.698], [6.094, 5.409, 22.784], [8.079, 1.91, 19.048], [8.691, 10.665, 21.696], [2.323, 8.913, 21.4], [3.408, 5.471, 18.4], [6.42, 3.216, 18.662], [0.87, 10.106, 18.799], [1.254, 4.269, 15.921], [5.384, 0.847, 15.378], [9.219, 1.709, 17.462], [1.274, 5.073, 11.091], [1.906, 9.531, 16.559], [5.411, 6.042, 18.338], [5.083, 9.069, 15.143], [5.355, 4.361, 15.264], [1.302, 6.977, 10.444], [0.525, 10.358, 14.121], [0.286, 6.282, 15.564], [7.976, 7.592, 15.597], [6.003, 7.591, 16.698], [3.198, 2.588, 16.681], [4.168, 2.338, 14.341], [2.72, 7.03, 17.053], [8.565, 2.088, 15.461], [10.131, 11.104, 15.136], [6.926, 5.22, 16.557]]}, "run_times": ["melt and quench of 2 cells with the learned potential PET-MAD, 64 runs (163 atoms): 3,358 to 9,322 s each on 4 vCPUs (AMD EPYC).", "r²SCAN relaxation in VASP, 128 runs (163 atoms): 1,114 to 22,033 s each on 16 vCPUs (AMD EPYC, Intel Xeon).", "HSE06 single point in VASP, 4 runs (163 atoms): 1,211 to 2,397 s each on 16 vCPUs (AMD EPYC, Intel Xeon)."]}